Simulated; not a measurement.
{"formula": "YAu3Ga2", "space_group": "C2/m", "property": "relaxed structure and formation energy", "method": {"name": "r²SCAN", "program": "our DFT code", "known_error": "On alloys and other crystals with few anions or none in our tests, it missed measured formation enthalpies by 0.05 eV per atom and volumes by 1.5% on average. Its competing phases and elements may have used any of our builds. Put on one zero, their energies agreed within 0.13 meV per atom in nine of ten, but about one magnetic run in fifty ended in another state."}, "notes": ["A learned potential took the relaxation's first steps, and DFT finished it. No distortion of lower symmetry was looked for, except any that an order of spins or orbitals brings, so the crystal may be unstable against one.", "The values with spin–orbit coupling rest on a further run, with no atom moved. All the others leave it out. In our tests on six compounds, our DFT code and VASP differed by 0.01 eV per atom on average in the coupling's effect on the formation energy.", "The hull is built from a list of measured and predicted phases of these elements, in the same method. Most of those were relaxed by a learned potential and then loosely by DFT, which in a few left the potential's cell as it was.", "In our tests the cohesive energies of 22 transition metals missed by 0.4 eV per atom on average, and a compound carries its elements' errors in proportion.", "The states at the Fermi level are averaged over about 0.1 eV.", "A label such as Au1 counts that element's sites, in the structure's order.", "The formation energy is relative to hcp Y (ferromagnetic in r²SCAN, unlike the real metal; the moments lower that metal by about 40 meV per Y atom), fcc Au and α-Ga.", "Our list of phases has no other structure of this formula, so none was compared."], "values": {"formation_energy_eV_per_atom": -0.58, "energy_above_hull_meV_per_atom": 7, "cohesive_energy_eV_per_atom": 3.92, "band_gap_eV": 0.0, "states_at_fermi_level_per_eV_per_atom": 0.29, "unenhanced_sommerfeld_coefficient_mJ_per_K2_per_mol_of_atoms": 0.69, "density_g_per_cm3": 11.99, "volume_Å3_per_atom": 18.92, "magnetic_order": "none", "formation_energy_with_spin_orbit_eV_per_atom": -0.596, "band_gap_with_spin_orbit_eV": 0.0, "states_at_fermi_level_with_spin_orbit_per_eV_per_atom": 0.28, "dimensions_of_bonding": 3, "is_polar": false, "nearest_neighbours_Å": {"Au–Ga": 2.55, "Y–Au": 3.06}, "neighbours": {"Y": "7 Au at 3.06 to 3.35 Å and 7 Ga at 3.08 to 3.43 Å", "Au1": "3 Ga (2 at 2.56 and 1 at 2.65 Å), 5 Au (1 at 2.89, 2 at 2.99 and 2 at 3.12 Å) and 2 Y at 3.06 and 3.30 Å", "Au2": "4 Ga (1 at 2.55, 1 at 2.74 and 2 at 3.07 Å), 5 Au (1 at 2.85, 2 at 2.90 and 2 at 3.12 Å) and 3 Y (2 at 3.07 and 1 at 3.35 Å) [distorted cuboctahedron]", "Au3": "5 Ga (1 at 2.65, 3 at 2.69 and 1 at 3.27 Å), 3 Au (1 at 2.85 and 2 at 2.99 Å) and 2 Y at 3.06 Å", "Ga1": "7 Au (5 at 2.55 to 2.69 and 2 at 3.07 Å) and 3 Y (2 at 3.23 and 1 at 3.24 Å)", "Ga2": "5 Au (4 at 2.56 to 2.74 and 1 at 3.27 Å), 1 Ga at 2.71 Å and 4 Y (2 at 3.08 and 2 at 3.43 Å)"}, "shortest_distances_of_other_pairs_Å": {"Y–Y": 3.92}, "lowest_mixture_of_other_formulas": [{"formula": "YAu2Ga2", "space_group": "P4/nmm", "share_of_atoms": 0.556, "formation_energy_eV_per_atom": -0.667, "structure_is_from": "OQMD"}, {"formula": "AuGa", "space_group": "Pnma", "share_of_atoms": 0.222, "formation_energy_eV_per_atom": -0.219, "structure_is_from": "the Materials Project"}, {"formula": "YAu3", "space_group": "Pmmn", "share_of_atoms": 0.222, "formation_energy_eV_per_atom": -0.759, "structure_is_from": "the Materials Project"}], "energy_above_that_mixture_meV_per_atom": 7}, "structure": {"cell": {"a": 15.932, "b": 4.449, "c": 6.667, "beta": 106.1}, "sites": [["Y", "4i", 0.121, 0, 0.1766], ["Au", "4i", 0.0655, 0, 0.6991], ["Au", "4i", 0.3108, 0, 0.0533], ["Au", "4i", 0.3596, 0, 0.4982], ["Ga", "4i", 0.2276, 0, 0.6671], ["Ga", "4i", 0.4895, 0, 0.1946]], "relaxed_in": "r²SCAN", "before_relaxation": {"source": "a calculated one from the Alexandria database", "space_group": "C2/m", "cell": {"a": 15.983, "b": 4.5, "c": 6.764, "beta": 106.11}, "sites": [["Y", "4i", 0.122, 0, 0.1761], ["Au", "4i", 0.064, 0, 0.6982], ["Au", "4i", 0.3106, 0, 0.0606], ["Au", "4i", 0.36, 0, 0.5047], ["Ga", "4i", 0.2273, 0, 0.6715], ["Ga", "4i", 0.49, 0, 0.1912]]}}, "notes_on_the_results": {"notes": ["The relaxed crystal is itself among the listed phases, one from Alexandria.", "No lower state came from starting with parallel or opposed spins.", "Its electrons could fill whole bands, but these overlap the next by at least 1.74 eV."]}, "run_times": {"relaxation_and_ground_state": ["The learned potential PET-MAD, first guess at the structure, which DFT may not use (12 atoms): 10 s on 4 vCPUs (Intel Xeon).", "Our DFT code, r²SCAN single point, 4 runs (12 atoms): from 19 s (160 k-points, light settings) to 21 s (48 k-points, spin-polarised) on 4 vCPUs (AMD EPYC), summing to 79 s.", "Our DFT code, r²SCAN single point, 9 runs: from 11 s (12 atoms, 160 k-points, spin-polarised, light settings) to 45 s (24 atoms, 98 k-points, spin-polarised, light settings) on 16 vCPUs (AMD EPYC), summing to 3.3 min.", "Our DFT code, r²SCAN relaxation, 2 runs (12 atoms): 20 s (200 k-points, 6 steps) and 27 s (432 k-points, 5 steps) on 16 vCPUs (AMD EPYC).", "Our DFT code, r²SCAN single point with band energies (12 atoms, 200 k-points, bands at 282 k-points): 16 s on 16 vCPUs (AMD EPYC).", "Our DFT code, r²SCAN single point with density of states (12 atoms, 100 k-points, 800-point k-mesh for the density of states): 13 s on 16 vCPUs (AMD EPYC).", "Our DFT code, r²SCAN+SOC single point with density of states (12 atoms, 100 k-points, 800-point k-mesh for the density of states): 59 s on 16 vCPUs (AMD EPYC).", "Together these used 95 vCPU-minutes."]}}